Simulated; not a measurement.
{"material": "amorphous SiO₂/largely crystalline HfO₂ with an oxide layer of 50% Ce and 50% Dy", "family": "dipole layers between amorphous silica and largely crystalline hafnia", "design": {"dopant": "Ce", "codopant": "Dy", "share": 50}, "added_cations_1e14_per_cm2": {"Ce": 3.63, "Dy": 3.63}, "method": "Learned potentials made this structure. NEP89 quenched the two films, and PET-MAD relaxed them, and then, with every mass set to 25 u, melted the middle of the stack at 5000 K, held it at 3200 K for 4.5 ps, cooled it to 1400 K in 9 ps and then to 100 K, and relaxed it. r²SCAN in our DFT code at 500 eV (PAW, Γ point, dipole correction) then relaxed it for up to 12 steps, towards 0.12 eV/Å. Atoms tagged 0 stayed where the potentials put them, and those tagged 2 moved as one body. The undoped stacks' and crystalline oxides' values were calculated beforehand in our DFT code, with the same PAW files. A threshold shift is the vacuum step of a blank, which is the same stack with a layer of HfO₂, less this stack's. The learned potential is poor for open 4f shells, so it melted Y in place of Dy, and only the DFT relaxation tells the two apart. There Dy is trivalent, with its 4f electrons held in the core, so their levels are left out of the gap.", "check_against_measurements": "This method missed its check: for six elements, differences between mean shifts were 0.32 V off, where 0.25 was allowed and predicting no change gives 0.44. That supports a large change's direction, and not its size. The other quantities are unchecked. No measured shift was compared for Ce. Measured with Dy alone, in other stacks: about −0.25 V from a 1 nm cap, of which an unknown share reached the interface (Van Elshocht et al., Journal of Vacuum Science and Technology B 27, 209, 2009).", "limits": "There is no silicon channel, gate metal or fixed charge, and the layer was put at the interface by hand. The potentials have no explicit long-range electrostatics. PET-MAD's energies favour large dipoles more than r²SCAN's do, so it probably exaggerates differences between layers. The slab's free faces can set its gap. The melt's height is fixed by an assumed volume for each oxide, which the added thickness mostly repeats.", "note": "This is one small glass. Its step scatters from glass to glass by 0.6 to 1.2 V, depending on the layer, so only the mean of many is a prediction. A state's shares are as our DFT code divides it among the atoms, and another division would give other shares.", "caution": "Some of these results are doubtful; see the notes after them.", "zero_of_the_shifts": "The blank only adds HfO₂ to HfO₂, which should shift nothing, yet its vacuum step lies 0.26 ± 0.05 V from that of the stack with no layer, for an unknown cause. So the zero of these shifts is unsure by about that much, and those from the blank were mostly more negative than the measured ones.", "threshold_shift_of_all_cells_V": {"mean": -0.493, "standard_error": 0.064, "cells": 121, "mean_from_the_stack_with_no_layer": -0.224}, "r2SCAN": {"vacuum_step_hafnia_less_silica_eV": -0.772, "slab_gap_eV": 1.452, "highest_filled_state_shares": {"O": 0.91, "Si": 0.0, "Hf": 0.03, "Ce": 0.04, "Dy": 0.01}, "lowest_empty_state_shares": {"O": 0.04, "Si": 0.0, "Hf": 0.0, "Ce": 0.95, "Dy": 0.0}, "threshold_shift_V": -1.05, "largest_force_left_eV_per_angstrom": 0.119, "dopants": {"Ce": {"effective_coordination_number": 5.68, "oxygen_bond_angstrom": 2.263, "share_of_its_oxygens_on_Si": 0.21, "share_of_its_oxygens_on_Hf": 0.79}, "Dy": {"effective_coordination_number": 5.47, "oxygen_bond_angstrom": 2.276, "share_of_its_oxygens_on_Si": 0.4, "share_of_its_oxygens_on_Hf": 0.6}}, "Si_O_Si_bridges": 43, "oxygens_on_one_Si": 10, "O_O_bonds": 0}, "structure_from_the_learned_potentials": {"cell_angstrom": [10.5, 10.5, 29.0], "elements": "O O Si O O O O O O Si Si Si Si O O Si O Si O O O Si Si O O Si O O Si O O O O Si O Si Si O O Si O O O O O O O O Si O O O Si O O O O Si Si Si Si O Si Si O O O O O Si O O Hf O O Hf O Hf Hf O O O Hf Hf O O Hf O Hf O Hf O O O Hf O Hf O O O O O Hf O O O O O O O O O O O O O O O O Hf O O Hf Hf O O O Hf O O Hf Hf O O O Hf O O Hf Hf O Hf Hf Hf Ce Dy Ce O O O O O O O O O Ce Dy O Ce Dy O O O O Dy", "tags": "1100100101001000111011101110101010011110011010010110010101100001001110102121212121212111222222121111122122221112111121111112112222112222122121221111111111111111111111", "positions_angstrom": [[2.137, 10.206, 12.313], [4.394, 8.886, 9.611], [0.344, 5.976, 5.989], [9.718, 9.804, 5.177], [1.058, 2.17, 14.28], [4.152, 6.838, 7.675], [7.251, 0.693, 5.061], [9.378, 4.264, 10.953], [0.529, 8.757, 7.296], [6.819, 9.684, 12.38], [0.458, 9.596, 8.668], [3.5, 6.407, 6.248], [5.306, 5.275, 11.179], [6.832, 5.11, 6.539], [0.654, 3.058, 7.72], [5.507, 4.121, 6.407], [6.961, 10.393, 9.515], [9.376, 8.344, 10.976], [7.941, 5.508, 8.944], [6.113, 8.684, 7.681], [2.86, 2.388, 9.019], [4.398, 3.031, 9.251], [8.268, 5.365, 10.52], [4.323, 5.068, 5.792], [0.319, 8.287, 11.757], [1.78, 8.982, 11.37], [9.643, 5.864, 16.431], [5.189, 3.599, 7.915], [1.219, 2.076, 8.864], [5.562, 2.706, 5.535], [6.884, 4.885, 11.228], [8.28, 10.356, 7.265], [6.526, 0.692, 11.891], [6.818, 10.139, 7.948], [4.544, 0.043, 5.145], [9.526, 2.638, 11.041], [10.042, 1.612, 14.069], [5.585, 8.638, 12.017], [9.64, 9.048, 9.521], [5.759, 1.071, 5.698], [3.595, 9.379, 7.296], [5.167, 6.648, 10.32], [5.431, 1.958, 9.885], [9.48, 6.137, 6.918], [8.84, 2.048, 15.076], [8.721, 3.647, 7.269], [3.735, 7.748, 5.286], [1.654, 9.289, 9.759], [0.486, 8.895, 5.662], [8.163, 2.082, 10.317], [8.81, 6.819, 10.978], [1.92, 6.02, 6.466], [4.563, 8.34, 8.1], [6.312, 0.642, 16.425], [1.916, 9.595, 5.217], [4.349, 4.189, 10.416], [0.292, 7.362, 5.092], [4.544, 8.002, 10.938], [5.198, 9.933, 16.458], [8.717, 0.44, 5.793], [3.476, 9.358, 5.667], [0.119, 4.393, 5.51], [10.071, 3.192, 6.504], [6.776, 1.242, 10.393], [9.642, 1.796, 5.792], [0.574, 0.648, 8.292], [3.023, 7.834, 11.559], [0.428, 2.301, 10.268], [10.234, 10.5, 14.454], [8.234, 5.179, 7.406], [8.246, 9.172, 11.787], [5.866, 0.78, 7.295], [6.562, 5.865, 22.412], [6.821, 9.621, 13.968], [4.814, 6.979, 22.121], [6.607, 6.907, 18.66], [6.561, 4.492, 23.884], [4.96, 4.233, 19.788], [1.315, 3.202, 23.512], [0.184, 3.207, 16.846], [3.064, 4.493, 23.883], [5.224, 5.348, 18.107], [8.314, 8.452, 23.508], [3.073, 1.314, 18.246], [1.316, 9.707, 21.925], [4.372, 6.57, 15.496], [8.33, 4.183, 19.863], [10.045, 3.116, 20.053], [3.062, 5.865, 22.409], [3.063, 9.742, 23.884], [10.064, 0.619, 22.408], [10.063, 4.495, 23.885], [3.064, 2.052, 23.939], [6.564, 7.302, 23.937], [1.266, 9.455, 19.842], [1.315, 4.456, 21.928], [9.919, 6.74, 18.264], [9.96, 5.641, 20.277], [4.623, 2.498, 18.77], [1.864, 2.657, 19.08], [3.039, 4.66, 17.02], [8.312, 4.457, 21.929], [8.314, 3.201, 23.511], [10.03, 0.332, 20.263], [10.064, 2.053, 23.936], [3.063, 7.301, 23.934], [4.814, 1.73, 22.121], [10.064, 7.304, 23.936], [4.598, 10.323, 17.995], [4.87, 5.738, 12.662], [10.141, 8.321, 19.731], [8.312, 9.706, 21.924], [6.646, 3.08, 20.013], [8.381, 0.26, 18.055], [6.209, 8.642, 16.419], [2.833, 8.227, 19.773], [8.313, 6.981, 22.12], [4.798, 7.788, 18.414], [6.52, 5.64, 20.318], [6.594, 1.742, 18.297], [3.136, 5.229, 20.183], [6.523, 0.343, 20.03], [5.003, 4.558, 16.104], [6.563, 0.616, 22.411], [2.747, 1.779, 16.36], [1.362, 0.084, 18.181], [10.063, 9.745, 23.877], [1.315, 8.452, 23.508], [4.813, 9.703, 21.927], [1.315, 1.733, 22.121], [8.317, 9.507, 19.702], [1.208, 4.338, 19.897], [4.814, 4.454, 21.926], [6.564, 2.052, 23.937], [6.564, 9.743, 23.883], [4.814, 8.449, 23.51], [1.136, 5.62, 18.436], [8.313, 1.732, 22.12], [3.063, 0.616, 22.412], [1.87, 3.51, 15.664], [1.313, 6.982, 22.119], [4.716, 9.298, 19.823], [10.063, 5.867, 22.412], [4.814, 3.2, 23.51], [8.209, 10.052, 15.702], [8.396, 4.041, 16.282], [3.009, 6.176, 13.822], [1.24, 5.288, 14.602], [3.662, 4.05, 14.643], [6.773, 5.381, 15.407], [9.599, 2.014, 12.527], [6.59, 8.331, 20.109], [6.276, 3.172, 16.792], [3.148, 0.282, 20.236], [8.236, 8.054, 18.168], [0.896, 7.774, 17.168], [2.962, 6.671, 17.896], [2.131, 10.364, 14.456], [8.135, 5.454, 18.327], [10.273, 1.723, 18.342], [0.109, 7.229, 15.155], [8.338, 2.825, 18.201], [8.583, 8.124, 15.092], [1.999, 8.025, 14.308], [4.025, 9.867, 15.403], [6.348, 7.351, 14.676]]}, "structure_after_r2SCAN": {"cell_angstrom": [10.5, 10.5, 29.0], "elements": "O O Si O O O O O O Si Si Si Si O O Si O Si O O O Si Si O O Si O O Si O O O O Si O Si Si O O Si O O O O O O O O Si O O O Si O O O O Si Si Si Si O Si Si O O O O O Si O O Hf O O Hf O Hf Hf O O O Hf Hf O O Hf O Hf O Hf O O O Hf O Hf O O O O O Hf O O O O O O O O O O O O O O O O Hf O O Hf Hf O O O Hf O O Hf Hf O O O Hf O O Hf Hf O Hf Hf Hf Ce Dy Ce O O O O O O O O O Ce Dy O Ce Dy O O O O Dy", "tags": "1100100101001000111011101110101010011110011010010110010101100001001110102121212121212111222222121111122122221112111121111112112222112222122121221111111111111111111111", "positions_angstrom": [[2.102, 10.153, 12.294], [4.388, 8.912, 9.599], [0.344, 5.976, 5.989], [9.718, 9.804, 5.177], [0.843, 1.931, 14.096], [4.152, 6.838, 7.675], [7.251, 0.693, 5.061], [9.35, 4.236, 10.989], [0.529, 8.757, 7.296], [6.788, 9.69, 12.357], [0.458, 9.596, 8.668], [3.5, 6.407, 6.248], [5.31, 5.304, 11.134], [6.832, 5.11, 6.539], [0.654, 3.058, 7.72], [5.507, 4.121, 6.407], [6.95, 10.384, 9.512], [9.34, 8.345, 10.947], [7.945, 5.485, 8.944], [6.113, 8.684, 7.681], [2.835, 2.416, 9.021], [4.377, 3.038, 9.244], [8.263, 5.348, 10.518], [4.323, 5.068, 5.792], [0.288, 8.243, 11.711], [1.756, 8.942, 11.346], [9.443, 5.705, 16.087], [5.189, 3.599, 7.915], [1.202, 2.078, 8.868], [5.562, 2.706, 5.535], [6.872, 4.882, 11.214], [8.28, 10.356, 7.265], [6.5, 0.696, 11.862], [6.818, 10.139, 7.948], [4.544, 0.043, 5.145], [9.446, 2.593, 10.983], [9.812, 1.395, 13.941], [5.589, 8.597, 11.97], [9.62, 9.061, 9.502], [5.759, 1.071, 5.698], [3.595, 9.379, 7.296], [5.177, 6.653, 10.236], [5.366, 1.934, 9.878], [9.48, 6.137, 6.918], [8.664, 1.938, 14.928], [8.721, 3.647, 7.269], [3.735, 7.748, 5.286], [1.645, 9.264, 9.74], [0.486, 8.895, 5.662], [8.079, 2.133, 10.202], [8.785, 6.814, 10.954], [1.92, 6.02, 6.466], [4.563, 8.34, 8.1], [6.114, 0.344, 16.315], [1.916, 9.595, 5.217], [4.342, 4.209, 10.403], [0.292, 7.362, 5.092], [4.536, 7.985, 10.892], [4.971, 9.689, 16.237], [8.717, 0.44, 5.793], [3.476, 9.358, 5.667], [0.119, 4.393, 5.51], [10.071, 3.192, 6.504], [6.731, 1.245, 10.363], [9.642, 1.796, 5.792], [0.574, 0.648, 8.292], [3.005, 7.792, 11.479], [0.375, 2.3, 10.247], [9.986, 10.29, 14.354], [8.234, 5.179, 7.406], [8.22, 9.177, 11.77], [5.866, 0.78, 7.295], [6.303, 5.749, 22.066], [6.687, 9.627, 13.936], [4.554, 6.862, 21.775], [6.369, 6.851, 18.197], [6.301, 4.376, 23.538], [4.727, 4.16, 19.44], [1.055, 3.085, 23.166], [0.018, 3.173, 16.567], [2.805, 4.376, 23.537], [5.04, 5.202, 17.718], [8.054, 8.336, 23.162], [2.851, 1.207, 17.972], [1.056, 9.591, 21.579], [4.072, 6.421, 15.264], [8.087, 4.135, 19.515], [9.81, 3.054, 19.716], [2.802, 5.749, 22.064], [2.803, 9.626, 23.538], [9.804, 0.502, 22.062], [9.804, 4.379, 23.539], [2.804, 1.935, 23.593], [6.304, 7.185, 23.591], [0.99, 9.369, 19.509], [1.055, 4.34, 21.582], [9.683, 6.662, 17.88], [9.719, 5.557, 19.915], [4.409, 2.385, 18.435], [1.644, 2.574, 18.764], [2.819, 4.474, 16.717], [8.052, 4.34, 21.583], [8.054, 3.085, 23.166], [9.787, 0.238, 19.946], [9.804, 1.937, 23.59], [2.803, 7.185, 23.589], [4.554, 1.614, 21.776], [9.804, 7.188, 23.59], [4.21, 10.059, 17.685], [4.879, 5.839, 12.595], [9.867, 8.227, 19.383], [8.052, 9.59, 21.578], [6.414, 3.009, 19.683], [8.198, 0.219, 17.804], [5.917, 8.324, 16.253], [2.504, 8.115, 19.391], [8.053, 6.865, 21.774], [4.479, 7.552, 18.214], [6.258, 5.571, 19.942], [6.399, 1.662, 18.009], [2.898, 5.116, 19.842], [6.261, 0.244, 19.699], [4.797, 4.382, 15.785], [6.303, 0.5, 22.066], [2.568, 1.589, 16.042], [1.104, 0.005, 17.842], [9.803, 9.628, 23.532], [1.055, 8.335, 23.162], [4.553, 9.587, 21.581], [1.055, 1.617, 21.775], [8.084, 9.42, 19.386], [0.982, 4.278, 19.541], [4.555, 4.338, 21.58], [6.304, 1.935, 23.592], [6.304, 9.626, 23.537], [4.554, 8.333, 23.164], [0.934, 5.625, 18.101], [8.053, 1.616, 21.774], [2.803, 0.5, 22.066], [1.657, 3.36, 15.367], [1.053, 6.865, 21.774], [4.411, 9.123, 19.522], [9.803, 5.751, 22.066], [4.555, 3.084, 23.164], [8.046, 9.648, 15.692], [8.167, 3.922, 15.956], [2.77, 6.024, 13.543], [0.999, 5.1, 14.297], [3.442, 3.922, 14.301], [6.523, 5.273, 15.113], [9.417, 1.821, 12.39], [6.374, 8.238, 19.667], [6.049, 2.968, 16.402], [2.878, 0.163, 19.905], [8.043, 8.062, 17.699], [0.523, 7.748, 16.72], [2.72, 6.579, 17.417], [1.932, 10.263, 14.431], [7.894, 5.426, 17.97], [10.043, 1.656, 18.034], [-0.165, 7.045, 14.75], [8.106, 2.788, 17.875], [8.251, 7.809, 14.723], [1.817, 7.823, 14.103], [3.891, 9.602, 15.089], [6.04, 7.199, 14.322]]}, "notes_on_the_results": {"known_limit": "Where our DFT code holds a lanthanide's 4f shell in the core, it uses pslibrary's PAW files with an added f projector. That projector was set by agreement with VASP, so a repeat in VASP isn't wholly independent. "}, "run_times": ["melt and quench of 2 cells with the learned potential PET-MAD, 64 runs (166 atoms): 2,069 to 6,482 s each on 4 vCPUs (AMD EPYC, Intel Xeon).", "r²SCAN relaxation in our DFT code, 128 runs (166 atoms): 449 to 12,205 s each on 16 vCPUs (AMD EPYC, Intel Xeon).", "HSE06 single point in our DFT code, 3 runs (166 atoms): 586 to 864 s each on 16 vCPUs (AMD EPYC, Intel Xeon)."]}